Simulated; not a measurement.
{"formula": "Li2CrHfS4", "space_group": "P2/m", "property": "Bader charges", "method": {"name": "r²SCAN, with Bader's analysis of the density", "program": "our DFT code", "known_error": "In our tests on over 100 crystals, our DFT code's and VASP's mean charges of an element differed by 0.01 e in the median, and by about 0.3 e at most, in perchlorates, where our DFT code's match a calculation with all the electrons."}, "notes": ["A Bader charge is not an oxidation state: in a salt it's usually smaller, and in an alloy it also counts how the atoms share the space.", "Our own script averages the atoms' charges, and gives any maximum of the density on a bond between two like atoms of a non-metal or metalloid to those atoms.", "Electrons between the atoms, as in an electride, count as an atom's unless the density has a maximum there.", "The values leave out spin–orbit coupling.", "The remaining notes are on the crystal's structure and ground state.", "Without a U, r²SCAN can turn an insulating sulfide or selenide with moments into a metal, as r²SCAN did GaV₄S₈ in our tests, though most such metals had no gap in HSE06 either.", "r²SCAN can give a metal moments that are too large, or that the real one lacks, and can choose the wrong order.", "r²SCAN puts the magnetic metals Cr, Fe and Co too low in energy beside many of their compounds, so this crystal's energy above the hull may be too high."], "values": {"mean_charges_e": {"Li": 0.91, "Cr": 1.26, "Hf": 2.24, "S": -1.33}, "mean_basin_volumes_Å3": {"Li": 3.7, "Cr": 11.1, "Hf": 12.1, "S": 27.1}}, "structure": {"cell": {"a": 6.368, "b": 3.587, "c": 6.487, "beta": 110.51}, "sites": [["Li", "1a", 0, 0, 0], ["Li", "1e", 0.5, 0.5, 0], ["Cr", "1f", 0, 0.5, 0.5], ["Hf", "1g", 0.5, 0, 0.5], ["S", "2m", 0.2388, 0, 0.7248], ["S", "2n", 0.2628, 0.5, 0.2482]], "relaxed_in": "r²SCAN", "starting_structure": "a calculated one from the Alexandria database"}, "ground_state": {"method": "r²SCAN", "program": "our DFT code", "energy_above_hull_meV_per_atom": 33, "magnetic_order": "antiferromagnetic"}, "run_times": {"this_property": ["Our DFT code, r²SCAN single point with Bader charges (16 atoms, 336 k-points, spin-polarised): 40 s on 16 vCPUs (Intel Xeon)."]}}